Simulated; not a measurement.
{"formula": "Fe5(TeO3)6Cl2", "space_group": "P1", "property": "effective masses", "method": {"name": "r²SCAN+U+rVV10 without spin–orbit coupling or phonons, as the bare bands' conductivity masses, averaged over each edge's carriers at 300 K", "program": "The DFT code and BoltzTraP2 26.3.1"}, "notes": ["A carrier's mass is the harmonic mean over directions.", "The distance to the next band is the least at one k-point, among the states within 0.1 eV of the edge.", "A density-of-states mass is that of one band with both spins which would hold as many carriers.", "The moments are held in their order, which a real crystal may have lost at 300 K. Another order, even of nearly the same energy, can halve or double a heavy mass.", "Values are capped at 50 mₑ. A heavier mass is only rough, and the interpolation's noise can make it far too light.", "These masses can depend strongly on the U, and with the same U two codes differed by a quarter in one of our tests. Real carriers in such a crystal may hop as small polarons, which are left out.", "Coordinates of k are in the reciprocal axes of the conventional cell.", "The remaining notes are on the crystal's structure and ground state.", "In our tests on oxides, the gap in r²SCAN with a U missed measured ones by 0.5 eV on average, and was about as often too wide as too narrow.", "r²SCAN+U+rVV10 can choose the wrong magnetic order, or give one to a crystal that really has none.", "With a U, an order of the d orbitals can distort a crystal far more than it really does."], "caution": "Some of these results are doubtful; see the notes after them.", "structure": {"cell": {"a": 4.889, "b": 9.255, "c": 10.249, "alpha": 75.31, "beta": 89.42, "gamma": 75.11}, "sites": [["Fe", "1a", 0, 0, 0], ["Fe", "1a", 0.0467, 0.8217, 0.5942], ["Fe", "1a", 0.232, 0.4943, 0.7542], ["Fe", "1a", 0.5211, 0.907, 0.292], ["Fe", "1a", 0.8241, 0.3197, 0.8476], ["Te", "1a", 0.1259, 0.6714, 0.1814], ["Te", "1a", 0.3488, 0.2607, 0.1015], ["Te", "1a", 0.4468, 0.1081, 0.7219], ["Te", "1a", 0.6036, 0.7175, 0.8702], ["Te", "1a", 0.6976, 0.563, 0.4963], ["Te", "1a", 0.918, 0.1413, 0.4082], ["Cl", "1a", 0.2627, 0.3536, 0.4282], ["Cl", "1a", 0.7704, 0.4596, 0.1692], ["O", "1a", 0.0694, 0.2067, 0.0128], ["O", "1a", 0.1067, 0.0288, 0.5782], ["O", "1a", 0.162, 0.2936, 0.7399], ["O", "1a", 0.2141, 0.0889, 0.2966], ["O", "1a", 0.266, 0.8493, 0.1711], ["O", "1a", 0.3151, 0.9698, 0.8602], ["O", "1a", 0.3181, 0.6957, 0.7477], ["O", "1a", 0.4159, 0.7573, 0.4664], ["O", "1a", 0.4578, 0.38, 0.9321], ["O", "1a", 0.5909, 0.4442, 0.6639], ["O", "1a", 0.628, 0.0656, 0.1301], ["O", "1a", 0.7255, 0.1318, 0.8373], ["O", "1a", 0.7439, 0.8494, 0.7279], ["O", "1a", 0.7914, 0.9563, 0.4249], ["O", "1a", 0.8332, 0.7274, 0.2957], ["O", "1a", 0.8854, 0.5308, 0.8523], ["O", "1a", 0.9415, 0.7799, 0.0112], ["O", "1a", 0.9816, 0.621, 0.5826]], "relaxed_in": "r²SCAN+U+rVV10 (U = 2.5 eV on Fe)", "starting_structure": "a calculated one from the Materials Project"}, "values": {"electron_mass_mₑ": 17, "electron_masses_by_direction_mₑ": {"at 6° from a": 7.3, "at 20° from the normal to the ac plane": 29, "at 20° from c": "over 50"}, "electron_density_of_states_mass_mₑ": 6.2, "effective_density_of_conduction_states_at_300_K_per_cm3": 3.8e+20, "conduction_bottom_at": "near k = (0.02, 0.36, −0.22)", "distance_to_the_next_conduction_band_of_its_spin_eV": 0.02, "distance_to_the_conduction_bottom_of_the_other_spin_eV": 0.26, "hole_mass_mₑ": 29, "hole_masses_by_direction_mₑ": {"at 18° from [110]": 16, "at 21° from [1−11]": 31, "at 17° from [10−1]": "over 50"}, "hole_density_of_states_mass_mₑ": 8.5, "effective_density_of_valence_states_at_300_K_per_cm3": 6.3e+20, "valence_top_at": "zone-boundary point k = (0.5, 0.5, 0)", "distance_to_the_next_valence_band_of_its_spin_eV": 1.17, "distance_to_the_valence_top_of_the_other_spin_eV": 0.89}, "ground_state": {"method": "r²SCAN+U+rVV10", "program": "dft", "energy_above_hull_meV_per_atom": 6, "magnetic_order": "ferrimagnetic"}, "notes_on_the_results": {"notes": ["Electrons, whose edge lies at a point near k = (0.02, 0.36, −0.22): 7.33 mₑ at 6° from a, 28.9 at 20° from the normal to the ac plane and 95 at 20° from c, with a harmonic mean of 16.5. Their density-of-states mass, that of one band with both spins which would hold as many carriers as all their valleys do, is 6.16 mₑ. At the edge's own wavevector, the next band of its spin lies 0.26 eV higher. Among the states within 0.1 eV of the edge, that vertical distance falls to about 0.02 eV. The other spin's edge lies about 0.26 eV higher.", "Holes, whose edge lies at the zone-boundary point k = (0.5, 0.5, 0): 15.8 mₑ at 18° from [110], 31.2 at 21° from [1−11] and 110 at 17° from [10−1], with a harmonic mean of 28.7. Their density-of-states mass, that of one band with both spins which would hold as many carriers as all their valleys do, is 8.54 mₑ. At the edge's own wavevector, the next band of its spin lies 1.29 eV lower. Among the states within 0.1 eV of the edge, that vertical distance falls to about 1.17 eV. The other spin's edge lies about 0.89 eV lower.", "The remaining notes are on the crystal's structure and ground state.", "The crystal's relaxation began in space group P-1 with 31 atoms in the primitive cell, and didn't keep that symmetry."], "on_the_method": {"known_error": "We have no test on magnets or on bands as narrow as its electrons' and holes', whose masses depend strongly on the functional and the U, and whose real carriers often hop as small polarons."}}, "run_times": {"this_property": ["r²SCAN+U+rVV10 single point with band energies, 5 runs (31 atoms, 96 k-points, spin-polarised): from 77 s (bands at 1 k-point) to 6.5 min (bands at 320 k-points) on 16 vCPUs (AMD EPYC), summing to 19 min.", "BoltzTraP2, band interpolation and Boltzmann transport (31 atoms, 10 bands, 133 irreducible k-points): 4 s on 4 vCPUs (AMD EPYC).", "Together these used 4.9 vCPU-hours."]}}